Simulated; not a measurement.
{"formula": "BaTiO3", "space_group": "Pm-3m", "property": "band gap", "method": {"name": "HSE06, without phonons or spin–orbit coupling, but for the values that name the coupling", "program": "dft", "known_error": "In our tests on 25 oxides of early transition metals to which it gave 2 to 4 eV, HSE06 missed the measured gap, mostly an edge of absorption, by 0.4 eV on average, and was usually too wide."}, "notes": ["The remaining notes are on the crystal's structure and ground state.", "A measured crystal that otherwise matches it is reported with a distortion to a lower symmetry, which the calculated one lacks.", "The crystal lies 9 meV per atom above another structure of this formula, a measured one (COD 9016624) in space group R3m.", "A real form can lie above another if it is made at high pressure or temperature. DFT can also misrank two forms, as r²SCAN puts rutile above anatase, and hcp Co above bcc."], "structure": {"cell": {"a": 3.994}, "sites": [["Ba", "1a", 0, 0, 0], ["Ti", "1b", 0.5, 0.5, 0.5], ["O", "3c", 0, 0.5, 0.5]], "relaxed_in": "r²SCAN", "starting_structure": "a guess, made by putting other elements into a known structure and scaling its cell"}, "values": {"band_gap_eV": 3.22, "gap_type": "indirect", "valence_top_at": "R", "conduction_bottom_at": "Γ", "least_direct_gap_eV": 3.3, "least_direct_gap_at": "Γ", "band_gap_with_spin_orbit_eV": 3.21}, "measured": ["The measured band gap is 3.2 eV, at an unstated temperature, on a bulk sample, for the crystal whose published structure has space group P4mm (quoted by Rault et al., arXiv:1302.4603, 2013).", "A measured gap includes the effects of vibrations and of spin–orbit coupling, which usually narrow it, and an optical one is lower again by the exciton's binding. Where the gap is indirect, a value that isn't said to be direct or indirect may be the lowest direct gap.", "Measured: band gap 3.41 eV (thermal gap from high-temperature equilibrium conductivity (above 600 C), conductivity minimum vs PO2)."], "ground_state": {"method": "r²SCAN", "program": "dft", "energy_above_hull_meV_per_atom": 9, "band_gap_eV": 2.17, "magnetic_order": "none"}, "notes_on_the_results": {"notes": ["The gap with spin–orbit coupling is HSE06's, less the 0.01 eV that the coupling takes from the gap in r²SCAN on this structure.", "The remaining notes are on the crystal's structure and ground state.", "The crystal's relaxation began in space group I4/mcm with 10 atoms in the primitive cell, and ended within 0.03 Å of the higher symmetry of space group Pm-3m."]}, "run_times": {"this_property": ["HSE06 single point (5 atoms, 128 k-points): 6 s on 16 vCPUs (AMD EPYC).", "r²SCAN+SOC single point with band energies (5 atoms, 128 k-points, with a search for the band edges over many further k-points): 9 s on 4 vCPUs (AMD EPYC).", "Together these used 2.2 vCPU-minutes.", "Of these, the runs added for a study of the band edges with spin–orbit coupling (methods run: r²SCAN+SOC) used 36 vCPU-seconds.", "A calculation may also rest on runs that weren't added for it."]}}